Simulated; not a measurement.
{"formula": "InAlAs2", "space_group": "R3m", "property": "point defect", "of": {"defect": "As vacancy", "site": ["As", "3a", 0, 0, 0.6186]}, "method": {"name": "DD-RSH-CAM supercell at one k-point, with the atoms held where r²SCAN+rVV10 left them after a search in PBEsol, and corrected for its size", "program": "VASP 6.6.1, with our DFT code for the band gap and the permittivities, and pydefect 0.10.1 for the correction", "known_error": "Seven anion vacancies' levels were 0.2 eV from measured ones on average."}, "caution": "Some of these results are doubtful; see the notes after them.", "structure": {"cell": {"a": 4.149, "c": 20.368}, "sites": [["In", "3a", 0, 0, 0], ["Al", "3a", 0, 0, 0.4989], ["As", "3a", 0, 0, 0.1293], ["As", "3a", 0, 0, 0.6186]], "relaxed_in": "r²SCAN+rVV10", "starting_structure": "a guess, made by putting other elements into another crystal's structure, and relaxing or resizing it with learned potentials"}, "values": {"host_band_gap_eV": 1.53, "stable_charges": [1, 0, -1], "transition_levels": [{"charges": "+1/0", "above_valence_band_eV": 0.74, "below_conduction_band_eV": 0.78}, {"charges": "0/-1", "above_valence_band_eV": 0.93, "below_conduction_band_eV": 0.59}]}, "ground_state": {"method": "r²SCAN+rVV10", "program": "our DFT code", "energy_above_hull_meV_per_atom": 25, "magnetic_order": "none"}, "notes_on_the_results": {"notes": ["Charges from +3 to −3 were calculated, in a supercell of 48 atoms whose images lie 11.0 Å apart. There, at one mean-value k-point, away from Γ, VASP relaxed 20 defect structures with PBEsol, and then, with r²SCAN+rVV10, the best at each charge that the defect held. A relaxation stops, often at its first step in the second functional, once it is predicted to gain under 4 meV more in the first or 8 meV in the second, and that gain is counted. One that runs out of steps may have up to 50 meV left. The size correction (after Kumagai and Oba) uses a static permittivity of 12.2. Of two sites it is on the one that is lowest at a charge of +3, by 1.01 eV in PBEsol. Its other charges were started only there, and on another site its levels may differ.", "VASP then ran DD-RSH-CAM on five of the defect's structures and on the perfect cell, with the atoms held. Those are the states that were stable in r²SCAN or might become so, and the hybrid hasn't tested any other charge. The valence-band top is the perfect cell's highest level, moved by r²SCAN's step from its k-point to the true top, and the gap of 1.5 eV is DD-RSH-CAM's by our DFT code. DD-RSH-CAM's share of exact exchange falls from 100% at short range to 10% at long range, which is the inverse of the crystal's electronic permittivity, and is half way between at 0.4 Å.", "As the Fermi level rises through the gap, the defect's charge goes from +1 to 0, then −1. (+1/0) lies 0.74 eV above the valence-band top and 0.78 eV below the conduction-band bottom. (0/−1) lies 0.93 eV above the valence-band top and 0.59 eV below the conduction-band bottom.", "Counting from the valence-band top, the study from r²SCAN+rVV10's energies, in HSE06's gap of 1.4 eV, has (+1/0) at 0.54 eV; (0/−1) at 0.77 eV. That puts (+1/0) 0.85 eV and (0/−1) 0.61 eV below HSE06's conduction-band bottom.", "At a charge of +1, its nearest Al (at first 2.44 Å away) moves about 0.4 Å outwards, and its 3 nearest In (at first 2.59 Å away) move about 0.4 Å inwards. At a charge of 0, with one unpaired electron and 49% of the atoms' spin on two In, its nearest Al (at first 2.44 Å away) moves about 0.35 Å outwards, and its 3 nearest In (at first 2.59 Å away) move by 0.4 to 0.7 Å inwards. At a charge of −1, its nearest Al (at first 2.44 Å away) moves about 0.15 Å inwards, and its 3 nearest In (at first 2.59 Å away) move by 0.3 to 0.7 Å inwards.", "The charge 0 is stable by only 0.10 eV, which is within this method's error, so it may not be stable at all.", "The remaining notes are on the crystal's structure and ground state.", "The crystal lies 25 meV per atom above another structure of this formula, one from Alexandria in space group I-42d.", "At its size, the gap in r²SCAN+rVV10 is typically 20 to 40% too narrow, by our tests, and can be under half the real one."]}, "run_times": {"this_property": ["Our DFT code, r²SCAN DFPT permittivity and Born charges with their ground state (4 atoms, 256 k-points, 1,372-point k-mesh for the density and further k-points of its own for the field's response): 79 s on 4 vCPUs (AMD EPYC).", "Our DFT code, RPA@r²SCAN dielectric matrix at one q-point with its ground state (4 atoms, 4 k-points, 908 empty bands, 150 eV screening cutoff): 7 s on 16 vCPUs (AMD EPYC).", "Our DFT code, DD-RSH-CAM single point (4 atoms, 196 k-points): 33 s on 16 vCPUs (AMD EPYC).", "Our DFT code, DD-RSH-CAM's screened stand-in single point with band energies (4 atoms, 196 k-points, bands at 1 k-point): 30 s on 16 vCPUs (AMD EPYC).", "Our DFT code, r²SCAN single point, 2 runs (4 atoms): 5 s (108 k-points) and 5 s (392 k-points) on 4 vCPUs (AMD EPYC).", "Our DFT code, r²SCAN single point with band energies, 3 runs (4 atoms): from 5 s (108 k-points, bands at 68 k-points) to 6 s (196 k-points, bands at 4 k-points) on 4 vCPUs (AMD EPYC), summing to 17 s.", "Our DFT code, HSE06 single point with band energies (4 atoms, 196 k-points, bands at 1 k-point): 26 s on 16 vCPUs (AMD EPYC).", "Our DFT code, r²SCAN DFPT Γ-point phonons, permittivity and Born charges with their ground state (4 atoms, 256 k-points, 1,372-point k-mesh for the density and further k-points of its own for the field's response): 38 s on 16 vCPUs (AMD EPYC).", "pydefect, finite-size charge corrections, 26 runs: 1 to 3 s each on 4 vCPUs, summing to 54 s.", "Its runs, timed or not, include those on the perfect crystal, and the semilocal search for the defect's structures."]}}